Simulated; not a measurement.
{"formula": "Ca3PdAg2", "space_group": "P4/mmm", "property": "orbital make-up of the electronic states", "method": {"name": "r²SCAN, with Löwdin's projections of the states", "program": "our DFT code", "known_error": "In our tests on 61 crystals, our DFT code and VASP agreed within 0.05 eV on a centre and 1 point on a share nine times in ten, but another choice of orbitals often changes a share by 10 to 60% of itself, and typically moves a centre by 0.1 eV, or by 0.3 for an early metal's d and 0.7 for a metal's p."}, "notes": ["Our DFT code projects the states on free atoms' orbitals, made orthogonal by Löwdin's method, and our own script averages over energy, so counts and shares are approximate.", "A shell's centre is the mean energy of the middle 80% of its filled states, over all its element's atoms, and its marks are the means around their 10% and 90% points. Its count includes its share of the bonds, so a formally empty shell has one too.", "Energies are from the Fermi level, and states are counted down to −12 eV. A shell may have gaps between its marks, so its centre is a mean and needn't be a level. Weight in a distant band can pull a mark far out, and the centre too.", "Densities of states are of both spins, and are converged to about 5%, except beside narrow peaks and in dips. Those at the Fermi level are averaged over about 0.1 eV, so beside a steep edge they take in its tail.", "The empty d shell of Ca is projected on for the shares, and not for the counts.", "The d shell of Ca is wide enough to take in part of the neighbours' states, so its weight at the Fermi level can be too high."], "caution": "Some of these results are doubtful; see the notes after them.", "structure": {"cell": {"a": 3.631, "c": 10.836}, "sites": [["Ca", "1a", 0, 0, 0], ["Ca", "2g", 0, 0, 0.3452], ["Pd", "1d", 0.5, 0.5, 0.5], ["Ag", "2h", 0.5, 0.5, 0.1735]], "relaxed_in": "r²SCAN", "starting_structure": "a calculated one from the Alexandria database"}, "values": {"filled_shells": {"Pd 4d": {"electrons_per_atom": 9.7, "centre_eV": -2.81, "lower_mark_eV": -3.3, "upper_mark_eV": -2.2}, "Ag 4d": {"electrons_per_atom": 9.9, "centre_eV": -5.1, "lower_mark_eV": -5.4, "upper_mark_eV": -4.8}}, "states_at_the_fermi_level_per_eV_per_atom": 0.57, "mean_states_per_eV_per_atom_in_ranges_from_the_fermi_level": {"−1.5 to 0 eV": 0.33, "−0.3 to 0 eV": 0.43, "0 to 0.3 eV": 0.6, "0 to 1.5 eV": 0.6}, "shares_at_the_fermi_level_percent": {"Ca 3d": 54, "Pd 4d": 2, "Ag 4d": 2, "the rest": 42}, "states_at_the_fermi_level_per_eV_per_atom_of_its_element": {"Ca 3d": 0.61, "Pd 4d": 0.079, "Ag 4d": 0.028}}, "ground_state": {"method": "r²SCAN", "program": "our DFT code", "energy_above_hull_meV_per_atom": 27, "magnetic_order": "none"}, "notes_on_the_results": {"notes": ["Within 1.5 eV of the Fermi level the density of states, per eV and atom and averaged over about 0.1 eV, is highest (0.71) at +0.35 eV. Within 1.5 eV of the Fermi level it is lowest (0.25) at −1.15 eV.", "The rest of the states lies in shells that aren't named, such as most elements' outer s, or in no orbital, as between the atoms. At the Fermi level it is so large that the named shells are a poor description. Most metals' empty p shells aren't projected on, so their neighbours' counts and shares take in part of that weight."]}, "run_times": {"this_property": ["Our DFT code, r²SCAN single point with density of states, 2 runs (6 atoms, 400 k-points, 1,944-point k-mesh for the density of states): 40 to 44 s each on 4 vCPUs (AMD EPYC).", "Of these, the runs added for the analysis of the shells (methods run: r²SCAN) used 2.7 vCPU-minutes.", "Of these, the runs added for the analysis of the Fermi level (methods run: r²SCAN) used 2.9 vCPU-minutes.", "A calculation may also rest on runs that weren't added for it."]}}